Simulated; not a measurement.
{"formula": "Ca2Mg3Zn4", "space_group": "Cmce", "property": "orbital make-up of the electronic states", "method": {"name": "r²SCAN, with Löwdin's projections of the states", "program": "our DFT code", "known_error": "In our tests on 61 crystals, our DFT code and VASP agreed within 0.05 eV on a centre and 1 point on a share nine times in ten, but another choice of orbitals often changes a share by 10 to 60% of itself, and typically moves a centre by 0.1 eV, or by 0.3 for an early metal's d and 0.7 for a metal's p."}, "notes": ["Our DFT code projects the states on free atoms' orbitals, made orthogonal by Löwdin's method, and our own script averages over energy, so counts and shares are approximate.", "A shell's centre is the mean energy of the middle 80% of its filled states, over all its element's atoms, and its marks are the means around their 10% and 90% points. Its count includes its share of the bonds, so a formally empty shell has one too.", "In our tests against measurement (in arXiv:1505.05245 and arXiv:2007.11150), r²SCAN put the d states of Zn and Cd 1.6 to 3.2 eV too high.", "Energies are from the Fermi level, and states are counted down to −17 eV. A shell may have gaps between its marks, so its centre is a mean and needn't be a level. Weight in a distant band can pull a mark far out, and the centre too.", "Densities of states are of both spins, and are converged to about 5%, except beside narrow peaks and in dips. Those at the Fermi level are averaged over about 0.1 eV, so beside a steep edge they take in its tail.", "The empty d shell of Ca is projected on for the shares, and not for the counts.", "The d shell of Ca is wide enough to take in part of the neighbours' states, so its weight at the Fermi level can be too high."], "caution": "Some of these results are doubtful; see the notes after them.", "values": {"filled_shells": {"Zn 3d": {"electrons_per_atom": 10.0, "centre_eV": -7.41, "lower_mark_eV": -7.7, "upper_mark_eV": -7.2}}, "states_at_the_fermi_level_per_eV_per_atom": 0.44, "mean_states_per_eV_per_atom_in_ranges_from_the_fermi_level": {"−1.5 to 0 eV": 0.44, "−0.3 to 0 eV": 0.45, "0 to 0.3 eV": 0.46, "0 to 1.5 eV": 0.44}, "shares_at_the_fermi_level_percent": {"Ca 3d": 31, "the rest": 68}, "states_at_the_fermi_level_per_eV_per_atom_of_its_element": {"Ca 3d": 0.61, "Zn 3d": 0.005}}, "structure": {"cell": {"a": 6.096, "b": 17.386, "c": 7.345}, "sites": [["Ca", "8f", 0, 0.097, 0.3981], ["Mg", "4a", 0, 0, 0], ["Mg", "8e", 0.25, 0.259, 0.25], ["Zn", "8e", 0.25, 0.4221, 0.25], ["Zn", "8f", 0, 0.1577, -0.0031]], "relaxed_in": "r²SCAN", "starting_structure": "a calculated one from the Alexandria database"}, "ground_state": {"method": "r²SCAN", "program": "our DFT code", "energy_above_hull_meV_per_atom": 61, "magnetic_order": "none"}, "notes_on_the_results": {"notes": ["Within 1.5 eV of the Fermi level the density of states, per eV and atom and averaged over about 0.1 eV, is highest (0.55) at +1.40 eV. Within 1.5 eV of the Fermi level it is lowest (0.31) at +0.85 eV.", "The rest of the states lies in shells that aren't named, such as most elements' outer s, or in no orbital, as between the atoms. At the Fermi level it is so large that the named shells are a poor description. Most metals' empty p shells aren't projected on, so their neighbours' counts and shares take in part of that weight."]}, "run_times": {"this_property": ["Our DFT code, r²SCAN single point with density of states, 2 runs (18 atoms, 180 k-points, 1,296-point k-mesh for the density of states): 60 to 67 s each on 16 vCPUs (AMD EPYC).", "Of these, the runs added for the analysis of the shells (methods run: r²SCAN) used 18 vCPU-minutes.", "Of these, the runs added for the analysis of the Fermi level (methods run: r²SCAN) used 16 vCPU-minutes.", "A calculation may also rest on runs that weren't added for it."]}}